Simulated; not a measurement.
{"title": "First ligand exchange, on amorphous InGaZnO₄ with 6.9 OH per nm²: SiMe₃Cl binds at O–H and loses Cl as HCl", "sort": "first ligand exchange", "process": "Steps of this sort occur in an inhibitor's adsorption for area-selective deposition. These molecules and this surface are one of many combinations that were calculated for comparison, and need not be a working process.", "equation": "O–H* + SiMe₃Cl → O–SiMe₃* + HCl", "notation": "A star marks what is bound to the surface. Me is methyl.", "surface": "amorphous InGaZnO₄ with 6.9 OH per nm²", "molecules": ["SiMe₃Cl, chlorotrimethylsilane", "HCl, hydrogen chloride"], "series": [{"series": "on several surfaces: SiMe₃Cl binds at X–H and loses Cl as HCl", "what_changes": "the surface", "here": "amorphous InGaZnO₄ with 6.9 OH per nm²"}, {"series": "on amorphous InGaZnO₄ with 6.9 OH per nm²: SiMe₃L binds at O–H and loses L as HL", "what_changes": "the ligand L", "here": "Cl"}, {"series": "on amorphous InGaZnO₄ with 6.9 OH per nm²: a precursor of Si binds at O–H and loses Cl as HCl", "what_changes": "the rest of the precursor", "here": "SiMe₃Cl"}], "method": {"slab": "The slab was cut from a glass that the learned potential PET-MAD-S 1.6 quenched from the melt, and that r²SCAN+rVV10 relaxed to zero stress. Its lower part is held, and carries three split water molecules. That potential placed the water, and annealed the slab, and r²SCAN+rVV10 then chose among several forms. This is one patch of 1.2 nm² of one glass, whose sites differ from each other and from other patches'. For this record DFT relaxed all but the 49 held atoms of the slab's 105 (Ga₁₂In₁₂Zn₁₂H₁₄O₅₅), in a periodic cell of 10.83 by 10.76 Å at 88° (1.16 nm²) that is 30 Å high. Any DFT that went into making the slab beforehand, as for its lattice constants, was done in our DFT code, another plane-wave PAW code.", "dft": "Plane-wave PAW DFT in VASP 6.6.1, with a cutoff of 500 eV, the Γ point alone, Gaussian smearing of 0.01 eV and a dipole correction. Each gas is one molecule in a box, at the same cutoff. The PAW datasets are VASP's C_GW_new, Cl_h, Ga_d, H_GW, In_d, O_GW_new, Si and Zn_GW, whose projectors are applied in real space on slabs. Structures were converged on r²SCAN+rVV10's own forces, to 0.03 eV/Å unless a doubt says otherwise, by our optimiser, in which a learned potential only chooses the next point. Each energy is then a single point from a fresh start, with its total moment held at a whole number. Where a closed shell on a slab had orbitals that polarise easily, or a narrow gap, a start with opposed moments was tried too, and a triplet if that won, if the gap was narrow or, in r²SCAN+rVV10, if one atom had filled and empty levels close together. A molecule with a small gap was tried at other total moments. Other methods began from r²SCAN+rVV10's moments, and on a slab kept an open shell's total. The lowest state is given, and that search can miss a lower one. The values in HSE06-D3(BJ), rev-vdW-DF2 and RPBE are such single points on r²SCAN+rVV10's structures, and not those methods' own minima or saddles. RPBE has no dispersion term, so can put a state that dispersion binds, as it does a large adsorbed molecule, far too high. Short launches in RPBE start each run, seed its spins, and print the charges of r²SCAN+rVV10's orbitals, which they then hold still. Their energies and forces, of which VASP can warn, aren't used.", "search": "Paths were searched with the potential PET-MAD (PET-MAD-S 1.6, learned from r²SCAN without spin), with D3(BJ) added. From 11 choices of reacting atoms it relaxed 208 poses with the bonds half made, tried to climb from 37 of them to saddles, and drove the bonds from 20 other starts, and found 11 paths, repeats included. The choices were of these sorts: at an OH bonded to one Ga, with that group's own hydrogen; at an OH bonded to two Zn, with that group's own hydrogen; at an OH bonded to one Ga and one In, with that group's own hydrogen; at an OH bonded to one Ga, with the proton of a neighbour, an OH bonded to one Ga; at an OH bonded to two Zn, with the proton of a neighbour, an OH bonded to one In and one Zn; at an OH bonded to one Ga, with the proton of a neighbour, an OH bonded to two Zn; at an OH bonded to one Ga and one In, with the proton of a neighbour, an OH bonded to one Ga and one In. A second learned potential made 181 further searches for saddles and relaxed 200 poses of the adsorbed gas. 9 of the lowest paths were then tried in DFT. A path, or another reaction altogether, may exist.", "zero_point_terms": "They are harmonic, from the vibrations of 17 atoms at and around the reacting bonds, with all the others held. Each is for r²SCAN+rVV10's own states, and needn't suit a method whose value is between others. DFT's are from central differences of 0.03 Å, which soften the turning of an X–H, so that a free H₂'s or HF's reads up to about 200i cm⁻¹. "}, "known_errors": ["This sort of step missed our check against measurements. Against 4 measured apparent activation energies, of silanes with silica's OH and of water with Al–CH₃, with zero-point terms added, r²SCAN+rVV10 was off by 0.27 eV on average (31% of their mean size), and too low in 2. On the same structures the error was 0.26 eV (30%) in HSE06-D3(BJ), 0.28 eV (33%) in rev-vdW-DF2, 0.48 eV (56%) in RPBE. Of 5 differences over 0.3 eV between those cases, r²SCAN+rVV10 had the right sign in 3, and was off by 0.45 eV (55%) on average. One reference was measured in supercritical CO₂, and one is our slope through two measured rates. No barrier of a metal precursor, or on a nitride, was checked. As a rough test of energies, one molecule's ligand exchanges in r²SCAN+rVV10 released this share of a whole cycle's measured heat, which includes the film's condensation: 72% for Al₂O₃. These checks, and any counts of repeated searches, are from calculations in our DFT code, another code. On our DFT code's structures for 81 cases, VASP's barriers and energies differed from that code's by a mean 0.016 eV in r²SCAN+rVV10 (1.4% of their mean size), by 0.009 eV or less in HSE06-D3(BJ) and RPBE (under 1%), and by 0.031 eV in rev-vdW-DF2 (3%). In the 38 quickest of 64 cases that were repeated whole, r²SCAN+rVV10's values differed by a median 0.013 eV (1%). But three of those searches ended with another path or site, and had values up to fourfold, or 1.5 eV, apart.", "In 97 random steps of this kind, searched with one potential, a second search with twice the tries found a path more than 0.1 eV lower, or one with no barrier, in 16, where barriers averaged 0.9 eV. Three slower ones hadn't ended, and neither search can find a mechanism that wasn't among its routes.", "In our DFT code, a finer k-mesh moved barriers and reaction energies by under 0.01 eV on average (under 1%), and by 0.17 eV at most.", "Energies are electronic ones, extrapolated to no smearing, with no zero-point, thermal or entropy terms and no spin–orbit coupling. They hold for this slab and coverage, and the slab's size wasn't varied for this case."], "reacting_bonds": {"where_the_product's_search_began": "at an OH bonded to one Ga, with that group's own hydrogen", "bonds_to_form": ["H102–Cl119", "Si106–O66"], "bonds_to_break": ["O66–H102", "Si106–Cl119"]}, "outcome": "No path for this step was found, so the barrier is unknown. One search ended thus: “The search hadn't ended after 269 DFT calculations.” The product is the lowest that a separate search with the potential found, relaxed by DFT.", "values": [{"quantity": "barrier", "definition": "No path was found.", "eV": null}, {"quantity": "adsorption energy", "definition": "The energy of the adsorbed complex less that of the reactants apart. It's negative where the gas binds. In that state O66–Si106 formed already, though none of the step's bonds has parted. Places near the reacting sites were searched, and DFT also began from the lowest pose of a separate search over the whole face. In that state Si106–Cl119 is already 28% longer than in the gas, so the molecule is partly split, and a whole one may bind far less.", "eV": {"r²SCAN+rVV10": -0.84, "HSE06-D3(BJ)": -0.83, "rev-vdW-DF2": -0.63, "RPBE": 0.89}, "agreement": "The slab's 3 methods with dispersion agree on the sign, and span 0.21 eV, or 25% of r²SCAN+rVV10's value. RPBE, without dispersion, has the opposite sign to r²SCAN+rVV10.", "zero_point_term_to_add_eV": {"r²SCAN+rVV10": 0.07}}, {"quantity": "reaction energy", "definition": "The energy of the products apart less that of the reactants apart. It's negative where the step releases energy.", "eV": {"r²SCAN+rVV10": -0.37, "HSE06-D3(BJ)": -0.42, "rev-vdW-DF2": -0.28, "RPBE": 0.41}, "agreement": "The slab's 3 methods with dispersion agree on the sign, and span 0.14 eV, or 38% of r²SCAN+rVV10's value. RPBE, without dispersion, has the opposite sign to r²SCAN+rVV10.", "zero_point_term_to_add_eV": {"r²SCAN+rVV10": -0.11}}], "notes": ["HSE06-D3(BJ)'s exact exchange is on VASP's coarser grid (PRECFOCK = Fast). "], "states": {"about": "All of these are r²SCAN+rVV10's, unless a key names another method. An atom's number is its place in the cell, and a bonded neighbour is any atom within about 1.3 times the sum of the covalent radii, which at a saddle can be a mere contact. Energies count from the surface before the step, with any arriving gas far away. Stiff vibrations are the harmonic ones above 1300 cm⁻¹, of the atoms around the reacting bonds alone. A slab's gap and edges are those of the whole thin slab at its k-points, surface states and underside included, so they aren't the material's own. Where a molecule has no bound empty level, its LUMO is a state of its box. The dipole is the whole cell's, and is positive where its positive end is on top. Bader's charges are from VASP's smooth valence density, in basins that critic2 found, and in tests lay up to 0.23 e from those of our DFT code (about 6% of Si's, and 10% of H's). ", "in_order": [{"state": "the surface before the step", "is": "a minimum", "lengths_Å": {"O66–H102": 0.97}, "stiff_vibrations_per_cm": [3694], "bonded_neighbours_Å": {"O66": "H102 0.97, Ga81 1.79", "H102": "O66 0.97"}, "bader_charges_e": {"O66": -1.27, "H102": 0.64}, "gap_eV": {"r²SCAN+rVV10": 1.87, "HSE06-D3(BJ)": 3.0}, "band_edges_from_the_vacuum_eV": {"r²SCAN+rVV10": {"highest_filled": -5.87, "lowest_empty": -4.0}, "HSE06-D3(BJ)": {"highest_filled": -6.69, "lowest_empty": -3.68}}, "dipole_e_Å": -0.35}, {"state": "the arriving gas", "is": "a molecule of SiC₃H₉Cl", "lengths_Å": {"Si106–Cl119": 2.08}, "bonded_neighbours_Å": {"Si106": "C115 1.86, C107 1.86, C111 1.86, Cl119 2.08", "Cl119": "Si106 2.08"}, "bader_charges_e": {"Si106": 2.81, "Cl119": -0.79}, "homo_lumo_gap_eV": {"r²SCAN+rVV10": 7.08, "HSE06-D3(BJ)": 7.36}}, {"state": "the adsorbed complex", "is": "a minimum off the path, the lowest that was found with the gas whole, which may lie at another site", "energy_eV": -0.84, "lengths_Å": {"Si106–Cl119": 2.67, "Si106–O66": 1.85, "Cl119–H105": 1.97}, "bonded_neighbours_Å": {"O66": "H102 1.01, Si106 1.85, Ga81 1.87", "H105": "O76 1.00", "Si106": "O66 1.85, C107 1.87, C115 1.87, C111 1.87, Cl119 2.67", "Cl119": "Si106 2.67"}, "bader_charges_e": {"O66": -1.42, "H105": 0.66, "Si106": 2.81, "Cl119": -0.74, "sum over the atoms from the gas": 0.06}, "gap_eV": {"r²SCAN+rVV10": 1.81, "HSE06-D3(BJ)": 2.95}, "dipole_e_Å": -0.65}, {"state": "the surface after the step", "is": "a minimum", "lengths_Å": {"Si106–O66": 1.63}, "bonded_neighbours_Å": {"O66": "Si106 1.63, Ga81 1.78", "Si106": "O66 1.63, C111 1.86, C115 1.87, C107 1.88"}, "bader_charges_e": {"O66": -1.47, "Si106": 2.92}, "gap_eV": {"r²SCAN+rVV10": 1.81, "HSE06-D3(BJ)": 2.94}, "band_edges_from_the_vacuum_eV": {"r²SCAN+rVV10": {"highest_filled": -5.9, "lowest_empty": -4.09}, "HSE06-D3(BJ)": {"highest_filled": -6.74, "lowest_empty": -3.8}}, "dipole_e_Å": -0.42}, {"state": "the leaving gas", "is": "a molecule of HCl", "lengths_Å": {"H102–Cl119": 1.28}, "stiff_vibrations_per_cm": [2976], "bonded_neighbours_Å": {"H102": "Cl119 1.28", "Cl119": "H102 1.28"}, "bader_charges_e": {"H102": 0.3, "Cl119": -0.3}, "homo_lumo_gap_eV": {"r²SCAN+rVV10": 7.79, "HSE06-D3(BJ)": 8.31}}]}, "structures": {"about": "Positions in Å of the reacting groups and the atoms that hold them, with the vacuum along +z. The slab is periodic in its plane, so two bonded atoms may be printed a cell apart. The minima and saddles are r²SCAN+rVV10's.", "the surface before the step": "O66 7.03 6.11 17.56; Ga81 8.45 6.39 16.51; H102 6.56 6.95 17.68", "the surface after the step": "O66 7.47 5.66 17.96; Ga81 8.54 6.35 16.71; Si106 5.88 5.70 18.30; C107 4.91 6.15 16.76; H108 5.06 7.22 16.57; H109 5.24 5.62 15.86; H110 3.83 6.01 16.86; C111 5.51 6.98 19.60; H112 4.45 6.98 19.87; H113 6.08 6.80 20.52; H114 5.75 7.98 19.22; C115 5.41 4.00 18.92; H116 5.98 3.77 19.83; H117 4.35 3.92 19.18; H118 5.65 3.22 18.19"}, "run_times": ["search for the step's paths with the learned potential PET-MAD and D3(BJ) (119 atoms): 7,009 s on 16 vCPUs (AMD EPYC).", "first guesses at the step's saddles with the learned potential PET-MAD and D3(BJ) (119 atoms): 447 s on 16 vCPUs (AMD EPYC).", "searches for saddles and their ends with a learned potential, and not DFT, 3 runs (119 atoms): 48 to 323 s each on one shared H100.", "turning groups about their bonds, with no energies: 3 s on 4 vCPUs (AMD EPYC).", "relaxations with a learned potential, and not DFT, 2 runs (117 to 119 atoms): 31 to 46 s each on one shared H100.", "checks of the proposed structures with the learned potential PET-MAD and D3(BJ), 2 runs (119 atoms): 48 to 354 s each on 8 vCPUs (AMD EPYC, Intel Xeon).", "r²SCAN+rVV10 relaxation in VASP, with the learned potential PET-MAD choosing the steps, 10 runs (105 to 119 atoms): 792 to 2,984 s each on 32 vCPUs (AMD EPYC, Intel Xeon).", "r²SCAN+rVV10 single point in VASP, after a rough start in RPBE, 10 runs (105 to 119 atoms): 577 to 1,724 s each on 32 vCPUs (AMD EPYC, Intel Xeon).", "r²SCAN+rVV10 relaxation of a molecule in VASP, with the learned potential PET-MAD choosing the steps, 3 runs (2 to 14 atoms): 67 to 4,569 s each on 8 vCPUs (AMD EPYC, Intel Xeon).", "r²SCAN+rVV10 single point of a molecule in VASP, after a rough start in RPBE, 2 runs (2 to 14 atoms): 103 to 126 s each on 8 vCPUs (AMD EPYC).", "r²SCAN+rVV10 search for saddles and their ends in VASP, with the learned potential PET-MAD choosing the steps (119 atoms): 86,507 s on 32 vCPUs (Intel Xeon).", "search for the lowest product with the learned potential PET-MAD and D3(BJ) (119 atoms): 498 s on 16 vCPUs (AMD EPYC).", "relaxations with the learned potential PET-MAD and D3(BJ) (117 atoms): 119 s on 16 vCPUs (Intel Xeon).", "rev-vdW-DF2 single point of a molecule in VASP, after a rough start in RPBE, 2 runs (2 to 14 atoms): 35 to 70 s each on 8 vCPUs (AMD EPYC).", "RPBE single point of a molecule in VASP, after a rough start in RPBE, 2 runs (2 to 14 atoms): 12 to 31 s each on 8 vCPUs (Intel Xeon).", "HSE06-D3(BJ) single point of a molecule in VASP, after a rough start in RPBE, 2 runs (2 to 14 atoms): 18 to 42 s each on 8 vCPUs (Intel Xeon).", "rev-vdW-DF2 single point in VASP, after a rough start in RPBE, 3 runs (105 to 119 atoms): 612 to 1,014 s each on 16 vCPUs (AMD EPYC, Intel Xeon).", "RPBE single point in VASP, after a rough start in RPBE, 3 runs (105 to 119 atoms): 434 to 571 s each on 16 vCPUs (AMD EPYC, Intel Xeon).", "HSE06-D3(BJ) single point in VASP, after a rough start in RPBE, 3 runs (105 to 119 atoms): 1,238 to 2,021 s each on 32 vCPUs (AMD EPYC, Intel Xeon).", "r²SCAN+rVV10 force constants by finite differences in VASP, 3 runs (105 to 119 atoms): 4,978 to 36,214 s each on 32 vCPUs (AMD EPYC).", "r²SCAN+rVV10 force constants by finite differences in VASP, 2 runs (2 to 14 atoms): 290 to 3,194 s each on 8 vCPUs (AMD EPYC, Intel Xeon)."]}